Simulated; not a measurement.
{"material": "amorphous Si₆₆Zr₂₅Al₉ oxide", "family": "silicate glasses and oxynitrides", "design": {"base": "Si", "second": "Zr", "second_percent": 25, "third": "Al", "third_percent": 9, "fourth": null, "fourth_percent": 0, "nitrogen": 0}, "nominal_atomic_percent": {"Al": 3.05, "O": 66.16, "Si": 22.34, "Zr": 8.46}, "method": "The learned potential PET-MAD-S 1.6 cooled 6 melts of about 100 atoms (starting temperature 4000 to 4500 K) at 88 to 98 K/ps, with its pressure corrected to DFT's, to 45% of their starting temperature, and then to 300 K in a few ps. r²SCAN+rVV10 then relaxed each glass's atoms and volume at 0 K. Springs kept the hot anions from pairing. So fast a quench leaves more disorder than a real glass has, and the composition may really crystallise or unmix. VASP then calculated the cells in r²SCAN+rVV10 at one k-point, without spin. A cell counts as relaxed if no force is over 0.15 eV/Å. A learned potential proposes how the ions follow a strain or a field, and directions in which it slides are pinned. That can leave one cell's modulus a fifth too high. The moduli are Voigt's averages, an upper bound. Neighbours are counted within 1.32 times the cation's usual distance to its three nearest anions, and their means are over the cations. The mean bond length averages each kind of bond's median. The formation energy is from the elements' crystals and molecules, whose runs had their own cutoff and k-meshes, with no correction. The electrons' responses are plain r²SCAN's. The spectrum is of independent electrons on a finer mesh, with the empty bands raised by HSE06's shift. Tauc's line is fitted where α is 30,000 to 200,000 per cm, and no gap is given where it ends well below the cells' lowest transitions. The index is at 633 nm, from ε∞ in a finite field, with that spectrum's dispersion.", "check_against_measurements": {"summary": "Against measurements on dense films and bulk glasses of oxides and oxynitrides, this method's mean error, and its root-mean-square error in a change, were: density 1% low and 5% (45 cases); Young's modulus 18% low and 21% (29 cases); index 1% high and 3% (34 cases); dielectric constant κ 3% low and 37% (76 cases); Tauc gap 13% low and 23% (31 cases, and 1 with no value). Over amorphous materials of all sorts, they were 1% high and 2% for 50 bond lengths, and 1% high and 13% for 53 coordination numbers. No formation energy or thermal conductivity was compared.", "properties": {"density": {"bar": "met", "least_change_taken_as_resolved": "12%"}, "Young's modulus": {"bar": "missed, with an error in a change of 21% (23% among films), against a bar of 11% and 64% for predicting no change", "least_change_taken_as_resolved": "26%"}, "refractive index": {"bar": "missed, with an error in a change of 4.1% among films, against a bar of 3.5% and 19% for predicting no change", "least_change_taken_as_resolved": "7%"}, "dielectric constant κ": {"bar": "missed, with an error in a change of 37% (45% among films), against a bar of 15% and 90% for predicting no change", "least_change_taken_as_resolved": "57%"}, "Tauc gap": {"bar": "missed, with an error in a change of 23%, against a bar of 9% and 39% for predicting no change", "least_change_taken_as_resolved": "26%"}, "mean bond length": {"bar": "missed, with an error in a change of 2.7% among films, against a bar of 2% and 22% for predicting no change", "least_change_taken_as_resolved": "4%"}, "mean coordination number": {"bar": "missed, with an error in a change of 13% (15% among films), against a bar of 10% and 69% for predicting no change", "least_change_taken_as_resolved": "17%"}}}, "density_g_per_cm3": {"mean": 3.055, "standard_error": 0.047, "cells": 6}, "youngs_modulus_gpa": {"mean": 74.856, "standard_error": 4.923, "cells": 6}, "refractive_index": {"mean": 1.66, "standard_error": 0.013, "cells": 4}, "static_dielectric_constant": {"mean": 6.868, "standard_error": 0.24, "cells": 4}, "tauc_gap_ev": {"mean": 5.962, "standard_error": 0.057, "cells": 4}, "mean_coordination": {"mean": 4.414, "standard_error": 0.024, "cells": 6}, "mean_bond_length_angstrom": {"mean": 1.776, "standard_error": 0.008, "cells": 6}, "formation_energy_ev_per_atom": {"mean": -3.12, "standard_error": 0.012, "cells": 6}, "reuss_lower_bound_on_youngs_modulus_gpa": 66.077, "neighbours": {"Al": {"O": {"number": 4.056, "median_distance_angstrom": 1.755}}, "O": {"Al": {"number": 0.184, "median_distance_angstrom": 1.755}, "Si": {"number": 1.353, "median_distance_angstrom": 1.621}, "Zr": {"number": 0.72, "median_distance_angstrom": 2.073}}, "Si": {"O": {"number": 4.007, "median_distance_angstrom": 1.621}}, "Zr": {"O": {"number": 5.608, "median_distance_angstrom": 2.073}}}, "spectrum": {"note": "Near and below the gap it includes the defect states that so fast a quench leaves.", "photon_energy_ev": [5.0, 5.5, 6.0, 6.5, 7.0, 7.5, 8.0, 8.5, 9.0], "epsilon_2": [0.0, 0.001, 0.024, 0.255, 0.906, 1.444, 1.744, 1.809, 1.842]}, "notes_on_the_results": {"remarks": ["HSE06's highest filled and lowest empty levels at Γ, which may be a defect's, lie 5.88, 5.68, 5.40, 5.93 eV apart in the cells. It puts the six levels on each side of the gap 1.22 eV further apart, on average, than r²SCAN does.", "Tauc's line is fitted to the cells' mean r²SCAN spectrum of independent electrons, raised by that much, where α is 30,000 to 200,000 cm⁻¹. α first reaches 10,000 cm⁻¹ at 6.15 eV and 100,000 cm⁻¹ at 6.85 eV.", "The cells' own indices are 1.626, 1.673, 1.658, 1.685, and those cells' mean density is 3.087 g/cm³."]}, "run_times": ["melt and quench on the learned potential PET-MAD-S 1.6 (with VASP's single points, to correct its pressure), 6 runs (98 to 101 atoms): 6,427 to 9,615 s each on 4 vCPUs (AMD EPYC).", "r²SCAN+rVV10 relaxation in VASP, 6 runs (98 to 101 atoms): 264 to 977 s each on 16 vCPUs (AMD EPYC, Intel Xeon).", "r²SCAN response to a field in VASP, 4 runs (100 to 101 atoms): 894 to 5,492 s each on 16 vCPUs (AMD EPYC, Intel Xeon).", "r²SCAN+rVV10 force constants in VASP, 4 runs (100 to 101 atoms): 463 to 1,250 s each on 16 vCPUs (AMD EPYC).", "r²SCAN+rVV10 elastic constants in VASP, 6 runs (98 to 101 atoms): 596 to 1,162 s each on 16 vCPUs (AMD EPYC, Intel Xeon).", "HSE06 levels in VASP, 4 runs (100 to 101 atoms): 151 to 299 s each on 16 vCPUs (AMD EPYC, Intel Xeon).", "r²SCAN optical spectrum in VASP, 4 runs (100 to 101 atoms): 659 to 901 s each on 16 vCPUs (AMD EPYC)."]}